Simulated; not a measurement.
{"formula": "SrAg2Al2", "space_group": "I4/mmm", "property": "electric field gradients and quadrupole couplings", "method": {"name": "r²SCAN", "program": "dft", "known_error": "In our tests on 74 crystals, 83 quadrupole couplings of various elements lay typically 10% from the measured ones, and within 25% four times in five, though small ones can be far off."}, "notes": ["The gradients are for atoms at rest. Vzz is the tensor's principal value of largest size. A coupling is the size of eQVzz/h, for the isotope's tabulated quadrupole moment Q (Stone, IAEA, INDC(NDS)-0833, 2021)."], "caution": "Some of these results are doubtful; see the notes after them.", "values": {"sites": {"Sr": {"Vzz_1e21_V_per_m2": null}, "Ag": {"Vzz_1e21_V_per_m2": 4.52, "asymmetry": 0.0}, "Al": {"Vzz_1e21_V_per_m2": -0.02}}}, "structure": {"cell": {"a": 4.657, "c": 10.282}, "sites": [["Sr", "2a", 0, 0, 0], ["Ag", "4d", 0, 0.5, 0.25], ["Al", "4e", 0, 0, 0.3716]], "relaxed_in": "r²SCAN", "starting_structure": "a calculated one from the Alexandria database"}, "ground_state": {"method": "r²SCAN", "program": "dft", "energy_above_hull_meV_per_atom": 58, "magnetic_order": "none"}, "notes_on_the_results": {"notes": ["In 10²¹ V/m², Vzz comes out as +0.14 (asymmetry 0.00) at Sr. That isn't given as a value, since it changes much with the k-points.", "At Al, a coarser mesh of k-points changes the gradient by 79%.", "By Löwdin's projections, Al's p orbital along the axis of Vzz holds 0.80 electrons, and the two across it 0.85 each on average. These counts move charge from anions to cations, so they compare only between sites with like neighbours, and to about 0.03 electron. In our tests an imbalance of under 0.2 electron followed the gradient poorly.", "At Ag, a coarser mesh of k-points may change the gradient by up to a quarter, or by 0.04 × 10²¹ V/m² where it is small.", "At Al the asymmetry comes out as 0.00, with Vzz along c (towards a neighbouring Al), and 27Al's coupling and highest NQR line as 0.074 and 0.022 MHz. Only Vzz is given as a value, and it shows only that the gradient is near zero, since in a metal so small a one may be mostly the k-mesh's noise.", "The remaining notes are on the crystal's structure and ground state.", "Another structure of this formula, one built by analogy with a form of SrAu₂Al₂, in space group P4/nmm, lies 12 meV per atom below the crystal."]}, "run_times": {"this_property": ["r²SCAN single point with electric field gradients (5 atoms, 3,888 k-points): 5 s on 16 vCPUs (AMD EPYC).", "r²SCAN single point with electric field gradients (5 atoms, 1,600 k-points): 8 s on 4 vCPUs (AMD EPYC).", "r²SCAN single point (5 atoms, 864 k-points): 12 s on 4 vCPUs (Intel Xeon).", "Together these used 2.7 vCPU-minutes."]}}